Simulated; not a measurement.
{"formula": "RbCuRuF6", "space_group": "C2/c", "property": "orbital make-up of the electronic states", "method": {"name": "r²SCAN, with Löwdin's projections of the states", "program": "our DFT code", "known_error": "In our tests on 61 crystals, our DFT code and VASP agreed within 0.05 eV on a centre and 1 point on a share nine times in ten, but another choice of orbitals often changes a share by 10 to 60% of itself, and typically moves a centre by 0.1 eV, or by 0.3 for an early metal's d and 0.7 for a metal's p."}, "notes": ["Our DFT code projects the states on free atoms' orbitals, made orthogonal by Löwdin's method, and our own script averages over energy, so counts and shares are approximate.", "A shell's centre is the mean energy of the middle 80% of its filled states, over all its element's atoms, and its marks are the means around their 10% and 90% points. Its count includes its share of the bonds, so a formally empty shell has one too.", "What a shell has below the lowest energy that is counted, as in the 2s bands of N, O and F, is left out, so its count can be short.", "Energies are from the valence-band top, and states are counted down to −12 eV, or −17 for Rb 4p. A shell may have gaps between its marks, so its centre is a mean and needn't be a level. Weight in a distant band can pull a mark far out, and the centre too.", "The shares of the highest filled and the lowest empty state are means over any states that are degenerate with them. Those within 0.3 eV can differ, since a flatter band nearby can outweigh that state.", "The rest of the states lies in shells that aren't named, such as most elements' outer s, or in no orbital, as between the atoms. Most metals' empty p shells aren't projected on, so their neighbours' counts and shares take in part of that weight.", "These states are calculated without spin–orbit coupling, which would split Rb 4p.", "The remaining notes are on the crystal's structure and ground state.", "r²SCAN can choose the wrong magnetic order, or give one to a crystal that really has none."], "caution": "The crystal's structure or ground state is in some doubt; see the notes after the results.", "structure": {"cell": {"a": 10.068, "b": 10.604, "c": 7.036, "beta": 131.76}, "sites": [["Rb", "4e", 0, 0.3501, 0.25], ["Cu", "4a", 0, 0, 0], ["Ru", "4c", 0.25, 0.25, 0], ["F", "4e", 0, 0.0664, 0.25], ["F", "4e", 0, 0.6763, 0.25], ["F", "8f", 0.2028, 0.1105, 0.133], ["F", "8f", 0.2096, 0.1475, 0.7339]], "relaxed_in": "r²SCAN", "starting_structure": "a calculated one from the Alexandria database"}, "values": {"filled_shells": {"Rb 4p": {"electrons_per_atom": 6.0, "centre_eV": -10.75, "lower_mark_eV": -10.8, "upper_mark_eV": -10.7}, "Cu 3d": {"electrons_per_atom": 9.2, "centre_eV": -2.64, "lower_mark_eV": -5.9, "upper_mark_eV": -1.4}, "Ru 4d": {"electrons_per_atom": 6.0, "centre_eV": -2.61, "lower_mark_eV": -7.4, "upper_mark_eV": -0.2}, "F 2p": {"electrons_per_atom": 5.6, "centre_eV": -5.59, "lower_mark_eV": -7.4, "upper_mark_eV": -3.7}}, "shares_within_0.3_eV_of_the_valence_band_top_percent": {"Ru 4d": 74, "F 2p": 20, "Cu 3d": 4, "the rest": 2}, "shares_within_0.3_eV_of_the_conduction_band_bottom_percent": {"Cu 3d": 64, "F 2p": 19, "Ru 4d": 13, "the rest": 3}, "shares_of_the_highest_filled_state_percent": {"Ru 4d": 77, "F 2p": 22, "the rest": 2}, "shares_of_the_lowest_empty_state_percent": {"Cu 3d": 53, "Ru 4d": 25, "F 2p": 18, "the rest": 4}}, "ground_state": {"method": "r²SCAN", "program": "our DFT code", "energy_above_hull_meV_per_atom": 41, "magnetic_order": "antiferromagnetic"}, "notes_on_the_results": {"notes": ["The highest energy at which Rb 4p holds most of the states is −10.64 eV, and the next band begins 2.20 eV above that.", "The remaining notes are on the crystal's structure and ground state.", "The crystal's relaxation began in space group Imma with 18 atoms in the primitive cell, and didn't keep that symmetry.", "Without a U, the gap in r²SCAN of a compound with moments on an open d shell can be several times too narrow.", "The ground state leaves out spin–orbit coupling, which is strong on Ru, and can change or remove the moments, and with them the order and any gap."]}, "run_times": {"this_property": ["Our DFT code, r²SCAN single point with density of states (18 atoms, 150 k-points, 891-point k-mesh for the density of states, spin-polarised): 5.5 min on 16 vCPUs (Intel Xeon)."]}}